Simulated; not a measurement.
{"property": "binding energies and charge levels of a defect pair", "host": "orthorhombic Si₂N₂O", "formula": "Si2N2O", "space_group": "Cmc2_1", "defect": "F on a site of O next to N on a site of O", "symbol": "F_O–N_O", "method": "The defects' values and the gaps are calculated by DFT, and not measured. The main ones are the hybrid HSE06's, with PBE0's and r²SCAN's beside them where those were obtained. The program is the DFT code, a plane-wave PAW code, at 420 eV, with one mean-value k-point in each supercell. In every functional the cell is held at r²SCAN's lattice, and the host's sites and the distances between them are r²SCAN's. At each charge r²SCAN relaxed many starts in the small cell (sites, bonds made or broken, spins and random moves), and the best of those in the main cell. HSE06 then relaxed the best few at the charges that might be stable, with further starts where a carrier might settle on one atom. PBE0, whose gap is wider, relaxed HSE06's lowest states again. Charged cells have Kumagai and Oba's correction (Phys. Rev. B 89, 195205), by our own code, with the static permittivity. Band edges are the perfect crystal's in the same functional, a hybrid's from a coarse mesh plus r²SCAN's change to a fine one, and they aren't shifted to the measured gap. As a check of the size, r²SCAN's lowest structures were relaxed again in the large cell. There is no spin–orbit coupling, dispersion term or vibrational energy. Each run's spin is collinear and fixed. Open shells with no net spin were tried only on dangling bonds in a covalent crystal, or where some moments had turned over by themselves. Holes on separate anions were mostly tried only with parallel spins, so their net spin is undecided.", "known_error": "Against 60 measured levels of pairs, most of them in Si and none a deep one in an oxide, this method's HSE06 missed by 0.09 eV on average and by at most 0.42, so close levels or spins may be in the wrong order, and 14 of the 60 came out metastable or at or beyond a band's edge. Against 18 measured binding energies HSE06 missed by 0.21 eV on average and by at most 0.74, nearly always binding too strongly. Other functionals' values weren't checked against measurements. Levels in wide-gap oxides and nitrides are probably less sure, since they move with the share of exact exchange. The large cell moved about 95% of r²SCAN's levels and bindings by 0.09 eV or less, though it tends to move a layered host's further. Searching 61 defects again, with three times the random moves, found a lower state in HSE06 for 5 of them, by 0.2 to 0.5 eV, and at 7 of 183 stable charges.", "definitions": "The two parts are nearest neighbours of their kinds of site, except where an atom has left its site and joins them, and an interstitial lies beside its partner or on an atom beside it. A binding energy is the separate parts' energy less the pair's, so it's positive where they attract. At a fixed charge the parts share it in the cheapest way that their counted states allow, which may leave a hole (h⁺) or an electron (e⁻) to the crystal. At a given Fermi level each has its own stable charge, and electrons come and go at that level. A neutral defect is the lowest of its neutral state and its charged ones with their carriers given to the crystal, at the band's edge or self-trapped. Each charge has the lowest sites, shape and spin that were found for it, so a level may join states on unlike sites. Levels are thermodynamic. Stable charges, structures and unlabelled values are HSE06's. A level at or just beyond an edge is of a localised state, and may lie inside the real gap, above all where HSE06's is too narrow. Another functional's values are for the same charges, from its own valence band, and may lie outside its own gap. They're left out where no such state was obtained in it, or its lowest isn't counted. A state isn't counted if a carrier has over 30% of its weight spread on the far half of the atoms, so shallow, hydrogen-like levels are missing, and such a donor or acceptor shows as charged across the gap. Nor is one in which the host breaks down at an extreme charge, by joining its anions with more holes than the parts bring or by further atoms leaving their sites, though most that have a milder charge's shape do count, as do most pairs with v_O at +2. Such states weren't searched in full. A state's energy is its cell's less the perfect cell's, with its electrons exchanged at the valence band's top and no reservoir for its atoms. Its nearest atoms are in Å from its middle. An atom's moment is the spin in its share of the cell, which can be a neighbour's dangling bond's. A small v is a vacancy.", "notes_with_values_in_HSE06_unless_they_name_another_method": ["Some of these results are doubtful; see the notes after them."], "band_gap_eV": {"HSE06": 6.61, "PBE0": 7.36, "r2SCAN": 5.61}, "binding_energies": {"at_fixed_charge": [{"reaction": "F_O(+1) + N_O(0) → F_O–N_O(+1)", "binding_eV": {"HSE06": 0.02, "PBE0": 0.02, "r2SCAN": 0.02, "r2SCAN_in_the_large_cell": 0.02}}, {"reaction": "F_O(+1) + N_O(-1) → F_O–N_O(0)", "binding_eV": {"HSE06": 0.69, "PBE0": 0.69, "r2SCAN": 0.68, "r2SCAN_in_the_large_cell": 0.67}}, {"reaction": "F_O(-1) + N_O(-1) → F_O–N_O(-2)", "binding_eV": {"HSE06": -0.41, "PBE0": -0.41, "r2SCAN": -0.41, "r2SCAN_in_the_large_cell": -0.43}}], "by_fermi_level_in_HSE06": [{"fermi_level": "the valence band's top", "reaction": "F_O(+1) + N_O(+1) + e⁻ → F_O–N_O(+1)", "binding_eV": {"HSE06": -0.27}}, {"fermi_level": "mid-gap", "reaction": "F_O(+1) + N_O(-1) → F_O–N_O(0)", "binding_eV": {"HSE06": 0.69}}, {"fermi_level": "the conduction band's bottom", "reaction": "F_O(-1) + N_O(-1) → F_O–N_O(-2)", "binding_eV": {"HSE06": -0.41}}], "between_neutral_defects_in_HSE06": {"binding_eV": {"HSE06": 3.07}, "with_their_carriers_in_the_crystal": []}}, "stable_charges_in_HSE06": [1, 0, -2], "charge_transition_levels": [{"transition": "(+1/0)", "above_valence_band_eV": {"HSE06": 1.46, "PBE0": 1.85, "r2SCAN": 0.83, "r2SCAN_in_the_large_cell": 0.84}, "below_conduction_band_in_HSE06_eV": 5.15}, {"transition": "(0/-2)", "above_valence_band_eV": {"HSE06": 4.43, "PBE0": 4.82, "r2SCAN": 3.71, "r2SCAN_in_the_large_cell": 3.72}, "below_conduction_band_in_HSE06_eV": 2.18}], "levels_of_metastable_charges_between": [{"transition": "(0/-1)", "above_valence_band_eV": {"HSE06": 5.21, "r2SCAN": 4.46}, "below_conduction_band_in_HSE06_eV": 1.4}, {"transition": "(-1/-2)", "above_valence_band_eV": {"HSE06": 3.66, "r2SCAN": 2.96}, "below_conduction_band_in_HSE06_eV": 2.95}], "parts_alone": {"F_O": {"stable_charges_in_HSE06": [1, -1], "charge_transition_levels": [{"transition": "(+1/-1)", "above_valence_band_eV": {"HSE06": 3.88, "PBE0": 4.27, "r2SCAN": 3.17, "r2SCAN_in_the_large_cell": 3.17}, "below_conduction_band_in_HSE06_eV": 2.72}], "levels_of_metastable_charges_between": [{"transition": "(+1/0)", "above_valence_band_eV": {"HSE06": 4.51, "r2SCAN": 3.77}, "below_conduction_band_in_HSE06_eV": 2.1}, {"transition": "(0/-1)", "above_valence_band_eV": {"HSE06": 3.26, "r2SCAN": 2.57}, "below_conduction_band_in_HSE06_eV": 3.35}]}, "N_O": {"stable_charges_in_HSE06": [1, 0, -1], "charge_transition_levels": [{"transition": "(+1/0)", "above_valence_band_eV": {"HSE06": 0.29, "PBE0": 0.67, "r2SCAN": -0.16, "r2SCAN_in_the_large_cell": -0.16}, "below_conduction_band_in_HSE06_eV": 6.32}, {"transition": "(0/-1)", "above_valence_band_eV": {"HSE06": 2.12, "PBE0": 2.51, "r2SCAN": 1.49, "r2SCAN_in_the_large_cell": 1.5}, "below_conduction_band_in_HSE06_eV": 4.48}]}}, "states": [{"method": "HSE06", "charge": 2, "stable_for_fermi_levels_eV": null, "net_spin_μB": 2, "structure": "One F lies on a 2-fold site of O, with 2 Si at 1.79 Å. One N lies on a 2-fold site of O, with 2 Si at 1.77 Å. Those two atoms are 4.16 Å apart. Its largest moments, in μB, are 1.53 on N.", "energy_eV": {"HSE06": -55.717}, "of_which_Kumagai_Oba_correction_eV": 1.03}, {"method": "HSE06", "charge": 1, "stable_for_fermi_levels_eV": [0.0, 1.46], "net_spin_μB": 1, "structure": "One N lies on a 2-fold site of O, with 2 Si at 1.70 Å. One F lies on a 2-fold site of O, with 2 Si at 1.78 to 1.79 Å. Those two atoms are 3.04 Å apart. Its largest moments, in μB, are 0.83 on N.", "energy_eV": {"HSE06": -55.925}, "of_which_Kumagai_Oba_correction_eV": 0.266, "nearest_atoms": ["N 0.00 -1.07 -1.08", "F 0.00 1.07 1.08", "Si -1.62 -0.88 -1.54", "Si 1.62 -0.89 -1.54", "Si -1.74 0.74 0.86", "Si 1.74 0.74 0.86"], "next_state_found": {"method": "HSE06", "higher_by_eV": {"HSE06": 0.02}, "net_spin_μB": 1, "structure": "One F lies on a 2-fold site of O, with 2 Si at 1.79 Å. One N lies on a 2-fold site of O, with 2 Si at 1.69 Å. Those two atoms are 4.28 Å apart. Its largest moments, in μB, are 0.82 on N."}}, {"method": "HSE06", "charge": 0, "stable_for_fermi_levels_eV": [1.46, 4.43], "net_spin_μB": 0, "structure": "One N lies on a 2-fold site of O, with 2 Si at 1.61 Å. One F lies on a 2-fold site of O, with 2 Si at 1.78 to 1.79 Å. Those two atoms are 3.23 Å apart.", "energy_eV": {"HSE06": -54.47}, "of_which_Kumagai_Oba_correction_eV": 0, "nearest_atoms": ["N 0.00 -1.17 -1.12", "F 0.00 1.17 1.12", "Si -1.52 -0.81 -1.50", "Si 1.52 -0.81 -1.50", "Si -1.74 0.85 0.87", "Si 1.74 0.85 0.87"], "next_state_found": {"method": "HSE06", "higher_by_eV": {"HSE06": 0.15}, "net_spin_μB": 0, "structure": "One F lies on a 2-fold site of O, with 2 Si at 1.78 Å. One N lies on a 2-fold site of O, with 2 Si at 1.62 Å. Those two atoms are 3.82 Å apart."}}, {"method": "HSE06", "charge": -1, "stable_for_fermi_levels_eV": null, "net_spin_μB": 1, "structure": "One Si lies between the sites, with 3 N at 1.71 to 1.73 Å. One F lies on a 2-fold site of O, with 1 Si at 1.59 Å. One N lies on a 2-fold site of O, with 2 Si at 1.61 Å. A 4-fold site of Si is empty, 1.15 Å from the Si, 1.77 Å from the F and 4.26 Å from the N. Its largest moments, in μB, are 0.59 on Si.", "energy_eV": {"HSE06": -49.265}, "of_which_Kumagai_Oba_correction_eV": 0.28}, {"method": "HSE06", "charge": -2, "stable_for_fermi_levels_eV": [4.43, 6.61], "net_spin_μB": 0, "structure": "One F lies between the sites, with 1 Si at 1.75 Å. One N lies on a 2-fold site of O, with 2 Si at 1.62 Å. A 2-fold site of O is empty, 1.56 Å from the F and 5.65 Å from the N. Those two atoms are 4.44 Å apart. Of the host's other atoms, these have drawn together: Si–Si from 3.14 to 2.48 Å.", "energy_eV": {"HSE06": -45.608}, "of_which_Kumagai_Oba_correction_eV": 0.952, "nearest_atoms": ["F 0.21 -1.01 -0.56", "N -0.10 3.33 0.33", "Si 1.06 -2.46 -0.08", "Si -1.40 -2.70 0.00", "Si -1.63 2.90 0.00", "Si 1.42 2.90 0.00"], "next_state_found": {"method": "HSE06", "higher_by_eV": {"HSE06": 0.07}, "net_spin_μB": 0, "structure": "One F lies between the sites, with 1 Si at 1.74 Å. One N lies on a 2-fold site of O, with 2 Si at 1.61 to 1.62 Å. A 2-fold site of O is empty, 1.58 Å from the F and 4.00 Å from the N. Those two atoms are 3.80 Å apart. Of the host's other atoms, these have drawn together: Si–Si from 3.14 to 2.48 Å."}}, {"method": "HSE06", "charge": -3, "stable_for_fermi_levels_eV": null, "net_spin_μB": 1, "structure": "One F lies between the sites, with 1 Si at 1.77 Å. One N lies on a 2-fold site of O, with 2 Si at 1.62 Å. A 2-fold site of O is empty, 1.57 Å from the F and 5.64 Å from the N. Those two atoms are 4.39 Å apart. Of the host's other atoms, these have drawn together: Si–Si from 3.14 to 2.29 Å. Its largest moments, in μB, are 0.28 on Si and 0.25 on Si.", "energy_eV": {"HSE06": -38.713}, "of_which_Kumagai_Oba_correction_eV": 2.162}, {"method": "HSE06", "charge": -4, "stable_for_fermi_levels_eV": null, "net_spin_μB": 0, "structure": "One F lies between the sites, with 1 Si at 1.74 Å. One N lies on a 2-fold site of O, with 2 Si at 1.62 Å. A 2-fold site of O is empty, 1.65 Å from the F and 5.62 Å from the N. Those two atoms are 4.31 Å apart. Of the host's other atoms, these have drawn together: Si–Si from 3.14 to 2.30 Å and Si–Si from 2.94 to 2.33 Å. Of the host's other atoms, these have drawn apart: Si–N from 1.72 to 2.31 Å.", "energy_eV": {"HSE06": -31.302}, "of_which_Kumagai_Oba_correction_eV": 3.849}], "search": {"charges_tried": [-4, -3, -2, -1, 0, 1, 2], "r2SCAN_relaxations_in_the_small_cell": 347, "r2SCAN_relaxations_in_the_main_cell": 52, "HSE06_relaxations": 24}, "host_crystal": {"lattice": "relaxed in r²SCAN", "primitive_cell_Å": ["0.0000 0.0000 4.8561", "4.4422 2.7507 0.0000", "-4.4422 2.7507 0.0000"], "atoms_Å": ["Si -2.8714 3.5795 4.8557", "Si 2.8714 1.9219 2.4276", "Si 2.8714 3.5795 4.8557", "Si -2.8714 1.9219 2.4276", "O 0.0000 1.1598 0.2482", "O 0.0000 4.3416 2.6763", "N -2.5025 3.4336 3.1812", "N 2.5025 2.0679 0.7531", "N 2.5025 3.4336 3.1812", "N -2.5025 2.0679 0.7531"], "static_permittivity_in_r2SCAN_xx_yy_zz": [5.3, 6.1, 6.4], "supercells": {"small": {"atoms": 80, "nearest_image_Å": 10.4}, "main": {"atoms": 160, "nearest_image_Å": 13.5, "matrix": [[-2, 2, 1], [-2, -2, -1], [0, -2, 1]], "k_point": [0.23, 0.27, -0.25]}, "large": {"atoms": 320, "nearest_image_Å": 17.2}}}, "notes_on_the_results": {"notes_with_values_in_HSE06_unless_they_name_another_method": ["F_O–N_O(-2) has rearranged so that its parts' sites are 5.50 Å apart, against 3.36 Å for the nearest such sites, so its binding and levels aren't those of a plain pair on nearest sites. One on neighbouring sites was 0.07 eV higher.", "F_O(0) has more of the host's atoms off their sites than at +1, so its further carriers may be held by the rearranged host as much as by the defect.", "As the cell gives it, F_O would also take the charge -2 within 0.3 eV of the conduction band. That isn't counted, as those electrons may be the host's own, and so may those of any level as near to that band."]}, "run_times": ["search of many r²SCAN relaxations, four at a time, in the small cell, 10 runs (80 atoms): 544 to 1,118 s each on 16 vCPUs (AMD EPYC).", "r²SCAN relaxation, in the main cell, 53 runs: 28 to 270 s each on 8 vCPUs (AMD EPYC, Intel Xeon).", "HSE06 band edges, in the primitive cell (10 atoms): 25 s on 32 vCPUs (AMD EPYC).", "r²SCAN band edges, in the primitive cell, 2 runs (10 atoms): 5 to 22 s each on 32 vCPUs (AMD EPYC).", "HSE06 relaxation, in the main cell, 25 runs: 5 to 20 s each on one H100.", "r²SCAN relaxation, in the large cell, 4 runs: 4 to 8 s each on one H100.", "PBE0 relaxation, in the main cell, 4 runs: 5 to 8 s each on one H100.", "PBE0 band edges, in the primitive cell (10 atoms): 18 s on 32 vCPUs (AMD EPYC)."]}